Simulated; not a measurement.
{"material": "AuPb₂ on SiGe(001)", "family": "metallic compounds on silicon and germanium", "design": {"semiconductor": "SiGe", "face": "(001)", "contact": "AuPb2"}, "name": "AuPb₂ on SiGe(001)", "semiconductor": "SiGe", "semiconductor_face": "(001)", "contact": "AuPb2", "contact_structure": "relaxed from COD 9009123", "contact_space_group": "I4/mcm", "spin": "none, so any magnetic order is left out", "terminating_element": null, "segregated_element": null, "method": "Periodic cells of alternating semiconductor and contact, each with two interfaces and its own orientation of the contact, which takes the strain. The learned potential PET-MAD chose each cell's endings and arrangement. Our DFT code then relaxed all but the semiconductor's middle in r²SCAN (PAW, 480 eV). A barrier joins r²SCAN's Fermi level to the bulk's HSE06 band edges through the electrostatic potential in that middle, with spin–orbit coupling in the valence edge. It and the interface energy are means of the cell's two interfaces. The interface energy is against the bulk semiconductor and the strained contact, whose strain energy is the learned potential's, at the chemical potentials given, which are in the middle of any range that is left free, and against the pure element for any added atoms. That with no reservoir has each cell at the potentials that favour it least, of those that the two crystals allow. A relaxation has settled once its forces are under 0.12 eV/Å and the next step promises under 0.03 eV, or once they are under 0.35 eV/Å and two steps have gained under 0.03 eV.", "check_against_measurements": {"summary": "This method failed its comparison with measurements on such contacts. Against published barriers of 12 compound contacts on Si and Ge, half of them sputtered nitrides and most with one reading, it was 0.30 eV off (root mean square). The difference between two contacts was 0.36 eV off, which is worse than the 0.26 eV of predicting none, and had the right sign in only 7 of 18 pairs that differ by 0.2 eV or more. Three of the nitrides, including the worst miss, had an amorphous layer at the interface, which the calculation lacks, but it fails without them too. SiGe and interface energies are unchecked. So these values are this method's, and aren't known to be a real contact's.", "properties": {}}, "notes": ["every interface is clean and at 0 K; the search lets the outer 3 to 4 Å of each crystal mix, which for a reactive metal can take up most or all of the contact, as that may be only 11 Å thick", "the search is short and can miss the lowest arrangement, and the barriers have no image lowering or band bending", "the k-mesh is shifted to leave out the zone's centre, so states at a band's very edge aren't sampled; a negative barrier means that the Fermi level lies in the band, and its size is rough", "VASP supplied the band edges' small steps from the k-mesh to the true extrema, and the spin–orbit shift", "SiGe is an ordered crystal, which stands for the alloy with equal parts"], "electron_barrier_eV": 0.81, "hole_barrier_eV": 0.22, "hse06_band_gap_eV": 1.03, "interface_energy_J_per_m2": 0.62, "interface_energy_with_no_reservoir_J_per_m2": 0.66, "values_are": "means over the cells", "cells_without_a_result": 0, "barrier_standard_error_eV": 0.08, "barrier_standard_error_is": "from the 0.14 eV by which such a contact's cells usually scatter", "chemical_potentials_against_the_elements_eV": {"Si": 0.01, "Ge": 0.01, "Au": -0.13, "Pb": -0.06}, "cells": [{"contact_face": "(110)", "contact_strains_percent": [6.1, -3.7], "area_angstrom2": 61.5, "formula": "Au15Ge36Pb24Si32", "electron_barrier_eV": 0.77, "hole_barrier_eV": 0.26, "interface_energy_J_per_m2": 0.62, "k_mesh": [6, 2, 1], "largest_force_eV_per_angstrom": 0.09, "relaxation_settled": true, "thickest_mixed_layer_angstrom": 0.0, "contact_atoms": 39, "contact_atoms_over_3.6_angstrom_from_the_semiconductors": 28, "structure_from_the_learned_potential": {"lattice_angstrom": [[3.921, 3.921, 0.0], [-7.841, 7.841, 0.0], [0.63, 2.517, 40.723]], "species": ["Pb", "Pb", "Pb", "Pb", "Pb", "Pb", "Au", "Au", "Au", "Ge", "Ge", "Ge", "Ge", "Si", "Si", "Si", "Si", "Ge", "Ge", "Ge", "Ge", "Si", "Si", "Si", "Si", "Ge", "Ge", "Ge", "Ge", "Si", "Si", "Si", "Si", "Ge", "Ge", "Ge", "Ge", "Si", "Si", "Si", "Si", "Ge", "Ge", "Ge", "Ge", "Si", "Si", "Si", "Si", "Ge", "Ge", "Ge", "Ge", "Si", "Si", "Si", "Si", "Ge", "Ge", "Ge", "Ge", "Si", "Si", "Si", "Si", "Ge", "Ge", "Ge", "Ge", "Si", "Si", "Si", "Si", "Ge", "Ge", "Ge", "Ge", "Au", "Au", "Au", "Au", "Pb", "Pb", "Pb", "Pb", "Pb", "Pb", "Pb", "Pb", "Au", "Au", "Au", "Au", "Pb", "Pb", "Pb", "Pb", "Pb", "Pb", "Pb", "Pb", "Au", "Au", "Au", "Au", "Pb", "Pb"], "cartesian_positions_angstrom": [[-0.376, 5.157, -14.6], [-6.071, 6.899, -14.341], [-2.706, 7.519, -14.346], [-0.926, 1.707, -14.43], [2.124, 2.499, -13.02], [-3.339, 3.893, -12.364], [-0.389, 3.752, -12.061], [-4.393, 7.931, -11.954], [-7.393, 7.903, -11.838], [-3.908, 5.956, -10.525], [-0.025, 5.746, -10.537], [-3.898, 9.811, -10.371], [-0.027, 1.976, -10.326], [-1.96, 5.913, -9.105], [-5.813, 5.865, -9.051], [1.877, 5.833, -9.038], [1.969, 2.013, -8.978], [-1.989, 3.933, -7.693], [-1.938, 7.832, -7.644], [-5.868, 7.839, -7.648], [1.957, 3.94, -7.573], [3.94, 3.923, -6.234], [-0.04, 3.92, -6.25], [-3.911, 3.922, -6.247], [-3.908, 7.842, -6.254], [0.0, 1.96, -4.852], [0.0, 5.881, -4.852], [-3.921, 5.881, -4.852], [-3.921, 9.802, -4.852], [-1.96, 9.802, -3.465], [1.96, 1.96, -3.465], [-1.96, 1.96, -3.465], [-1.96, 5.881, -3.465], [-5.881, 7.841, -2.079], [1.96, 3.921, -2.079], [-1.96, 3.921, -2.079], [-1.96, 7.841, -2.079], [-3.921, 3.921, -0.693], [-3.921, 7.841, -0.693], [3.921, 3.921, -0.693], [0.0, 3.921, -0.693], [-3.921, 5.881, 0.693], [-3.921, 9.802, 0.693], [0.0, 1.96, 0.693], [0.0, 5.881, 0.693], [-1.96, 1.96, 2.079], [-1.96, 5.881, 2.079], [-5.881, 5.881, 2.079], [1.96, 1.96, 2.079], [-1.96, 3.921, 3.465], [-1.96, 7.841, 3.465], [-5.881, 7.841, 3.465], [1.96, 3.921, 3.465], [3.921, 3.921, 4.852], [0.0, 3.921, 4.852], [0.0, 7.841, 4.852], [-3.921, 7.841, 4.852], [-0.004, 1.96, 6.244], [-0.0, 5.88, 6.247], [-3.916, 5.879, 6.244], [-3.92, 9.8, 6.242], [-1.958, 9.804, 7.63], [-5.883, 9.79, 7.63], [-1.959, 5.853, 7.644], [-1.963, 1.979, 7.643], [1.945, 3.921, 8.998], [-1.944, 7.829, 8.999], [-5.879, 7.835, 9.038], [-1.959, 3.914, 9.086], [-0.037, 0.03, 10.398], [-3.882, 7.794, 10.4], [-0.036, 7.789, 10.461], [0.037, 3.954, 10.462], [-3.927, 9.793, 11.734], [0.008, 1.977, 11.829], [-3.935, 5.843, 11.829], [-0.002, 5.87, 11.93], [-5.925, 6.336, 13.28], [-5.845, 9.33, 13.286], [-1.973, 5.358, 13.392], [-1.952, 2.453, 13.398], [3.414, 4.061, 14.42], [-3.407, 7.681, 14.406], [-0.237, 4.137, 15.554], [-3.63, 3.662, 15.584], [-5.987, 6.126, 16.35], [-5.722, 9.511, 16.365], [-2.863, 6.791, 17.569], [2.938, 4.905, 17.604], [-5.821, 7.809, 18.89], [0.038, 5.858, 18.263], [-3.864, 9.766, 18.836], [-1.913, 3.894, 18.119], [0.913, 2.995, 19.47], [-0.837, 8.707, 19.45], [-4.012, 7.986, 21.307], [1.689, 6.146, 20.958], [-3.714, 11.535, 21.282], [-1.638, 5.567, 20.998], [-0.896, 8.787, 22.809], [0.957, 2.897, 22.822], [-3.842, 9.77, 23.837], [-1.924, 3.893, 23.569], [-5.787, 7.775, 23.754], [0.027, 5.848, 23.679], [2.896, 4.822, 24.559], [-2.864, 6.889, 24.844]]}, "structure_relaxed_in_r2scan": {"lattice_angstrom": [[3.921, 3.921, 0.0], [-7.841, 7.841, 0.0], [0.576, 2.482, 40.743]], "species": ["Pb", "Pb", "Pb", "Pb", "Pb", "Pb", "Au", "Au", "Au", "Ge", "Ge", "Ge", "Ge", "Si", "Si", "Si", "Si", "Ge", "Ge", "Ge", "Ge", "Si", "Si", "Si", "Si", "Ge", "Ge", "Ge", "Ge", "Si", "Si", "Si", "Si", "Ge", "Ge", "Ge", "Ge", "Si", "Si", "Si", "Si", "Ge", "Ge", "Ge", "Ge", "Si", "Si", "Si", "Si", "Ge", "Ge", "Ge", "Ge", "Si", "Si", "Si", "Si", "Ge", "Ge", "Ge", "Ge", "Si", "Si", "Si", "Si", "Ge", "Ge", "Ge", "Ge", "Si", "Si", "Si", "Si", "Ge", "Ge", "Ge", "Ge", "Au", "Au", "Au", "Au", "Pb", "Pb", "Pb", "Pb", "Pb", "Pb", "Pb", "Pb", "Au", "Au", "Au", "Au", "Pb", "Pb", "Pb", "Pb", "Pb", "Pb", "Pb", "Pb", "Au", "Au", "Au", "Au", "Pb", "Pb"], "cartesian_positions_angstrom": [[-0.366, 5.16, -14.585], [-6.178, 7.042, -14.393], [-2.715, 7.554, -14.379], [-0.995, 1.718, -14.39], [2.105, 2.453, -12.997], [-3.337, 3.919, -12.402], [-0.37, 3.784, -12.032], [-4.403, 7.892, -11.963], [-7.48, 7.89, -11.749], [-3.911, 5.948, -10.485], [-0.02, 5.779, -10.502], [-3.909, 9.759, -10.338], [-0.006, 2.021, -10.285], [-1.963, 5.904, -9.082], [-5.819, 5.845, -9.036], [1.885, 5.837, -9.02], [1.974, 1.986, -8.95], [-1.986, 3.93, -7.675], [-1.939, 7.822, -7.629], [-5.875, 7.819, -7.632], [1.968, 3.933, -7.569], [3.94, 3.92, -6.224], [-0.031, 3.921, -6.248], [-3.913, 3.92, -6.237], [-3.909, 7.836, -6.248], [0.0, 1.96, -4.852], [0.0, 5.881, -4.852], [-3.921, 5.881, -4.852], [-3.921, 9.802, -4.852], [-1.96, 9.802, -3.465], [1.96, 1.96, -3.465], [-1.96, 1.96, -3.465], [-1.96, 5.881, -3.465], [-5.881, 7.841, -2.079], [1.96, 3.921, -2.079], [-1.96, 3.921, -2.079], [-1.96, 7.841, -2.079], [-3.921, 3.921, -0.693], [-3.921, 7.841, -0.693], [3.921, 3.921, -0.693], [0.0, 3.921, -0.693], [-3.921, 5.881, 0.693], [-3.921, 9.802, 0.693], [0.0, 1.96, 0.693], [0.0, 5.881, 0.693], [-1.96, 1.96, 2.079], [-1.96, 5.881, 2.079], [-5.881, 5.881, 2.079], [1.96, 1.96, 2.079], [-1.96, 3.921, 3.465], [-1.96, 7.841, 3.465], [-5.881, 7.841, 3.465], [1.96, 3.921, 3.465], [3.921, 3.921, 4.852], [0.0, 3.921, 4.852], [0.0, 7.841, 4.852], [-3.921, 7.841, 4.852], [0.0, 1.96, 6.239], [0.002, 5.88, 6.244], [-3.916, 5.879, 6.239], [-3.918, 9.801, 6.235], [-1.958, 9.808, 7.619], [-5.877, 9.79, 7.619], [-1.959, 5.864, 7.633], [-1.956, 1.968, 7.633], [1.958, 3.915, 8.989], [-1.949, 7.839, 8.986], [-5.876, 7.838, 9.022], [-1.953, 3.915, 9.057], [-0.02, 0.023, 10.388], [-3.889, 7.81, 10.387], [-0.028, 7.796, 10.422], [0.04, 3.947, 10.428], [-3.904, 9.798, 11.735], [-0.002, 1.98, 11.798], [-3.903, 5.843, 11.783], [0.0, 5.874, 11.883], [-5.875, 6.31, 13.251], [-5.855, 9.341, 13.25], [-1.954, 5.331, 13.374], [-1.963, 2.478, 13.383], [3.418, 4.084, 14.39], [-3.394, 7.63, 14.423], [-0.169, 3.991, 15.55], [-3.724, 3.822, 15.533], [-6.081, 6.202, 16.394], [-5.643, 9.473, 16.404], [-2.902, 6.783, 17.573], [2.984, 4.89, 17.563], [-5.834, 7.822, 18.979], [0.036, 5.848, 18.118], [-3.871, 9.778, 18.889], [-1.926, 3.887, 18.039], [0.881, 3.025, 19.447], [-0.829, 8.68, 19.414], [-3.996, 7.946, 21.29], [1.695, 6.149, 20.991], [-3.791, 11.583, 21.272], [-1.619, 5.596, 21.085], [-0.864, 8.784, 22.846], [0.945, 2.934, 22.801], [-3.86, 9.766, 23.831], [-1.949, 3.853, 23.598], [-5.794, 7.777, 23.758], [-0.013, 5.825, 23.756], [2.936, 4.825, 24.587], [-2.91, 6.937, 24.889]]}}, {"contact_face": "(100)", "contact_strains_percent": [6.0, 2.2], "area_angstrom2": 92.2, "formula": "Au19Ge53Pb32Si48", "electron_barrier_eV": 0.83, "hole_barrier_eV": 0.2, "interface_energy_J_per_m2": 0.64, "k_mesh": [4, 2, 1], "largest_force_eV_per_angstrom": 0.069, "relaxation_settled": true, "thickest_mixed_layer_angstrom": 0.0, "contact_atoms": 51, "contact_atoms_over_3.6_angstrom_from_the_semiconductors": 38, "structure_from_the_learned_potential": {"lattice_angstrom": [[7.841, 0.0, 0.0], [0.0, 11.762, 0.0], [0.189, -0.248, 39.013]], "species": ["Pb", "Pb", "Pb", "Pb", "Pb", "Pb", "Pb", "Pb", "Au", "Au", "Au", "Ge", "Au", "Ge", "Ge", "Ge", "Ge", "Si", "Si", "Si", "Si", "Si", "Si", "Ge", "Ge", "Ge", "Ge", "Ge", "Ge", "Si", "Si", "Si", "Si", "Si", "Si", "Ge", "Ge", "Ge", "Ge", "Ge", "Ge", "Si", "Si", "Si", "Si", "Si", "Si", "Ge", "Ge", "Ge", "Ge", "Ge", "Ge", "Si", "Si", "Si", "Si", "Si", "Si", "Ge", "Ge", "Ge", "Ge", "Ge", "Ge", "Si", "Si", "Si", "Si", "Si", "Si", "Ge", "Ge", "Ge", "Ge", "Ge", "Ge", "Si", "Si", "Si", "Si", "Si", "Si", "Ge", "Ge", "Ge", "Ge", "Ge", "Ge", "Si", "Si", "Si", "Si", "Si", "Si", "Ge", "Ge", "Ge", "Ge", "Ge", "Ge", "Si", "Si", "Si", "Si", "Si", "Si", "Ge", "Ge", "Ge", "Ge", "Ge", "Ge", "Au", "Au", "Au", "Pb", "Pb", "Pb", "Pb", "Pb", "Pb", "Pb", "Pb", "Au", "Au", "Au", "Au", "Pb", "Pb", "Pb", "Pb", "Pb", "Pb", "Pb", "Pb", "Au", "Au", "Au", "Au", "Pb", "Pb", "Pb", "Pb", "Pb", "Pb", "Pb", "Pb", "Au", "Au", "Au", "Au"], "cartesian_positions_angstrom": [[5.373, 7.207, -14.255], [2.487, 4.564, -14.267], [2.539, 10.186, -14.089], [5.339, 1.555, -14.105], [6.472, 10.111, -12.843], [1.395, 1.663, -12.834], [6.721, 4.438, -12.752], [1.104, 7.312, -12.753], [3.927, 0.006, -12.002], [3.922, 3.768, -11.932], [3.878, 7.994, -11.932], [3.92, 5.884, -10.553], [-0.002, 5.874, -10.494], [3.9, 9.901, -10.336], [3.946, 1.869, -10.328], [7.809, 10.475, -10.35], [0.038, 1.302, -10.35], [5.881, 5.89, -9.13], [1.957, 5.881, -9.133], [1.903, 9.861, -9.026], [5.944, 1.914, -9.022], [5.894, 9.89, -8.987], [1.95, 1.883, -8.983], [1.942, 7.829, -7.696], [5.899, 3.943, -7.692], [5.893, 7.841, -7.693], [1.948, 3.931, -7.692], [5.857, 0.024, -7.545], [1.986, 11.746, -7.544], [3.921, 0.001, -6.179], [3.922, 3.915, -6.28], [3.918, 7.849, -6.281], [-0.0, 0.001, -6.212], [0.002, 3.927, -6.264], [-0.002, 7.838, -6.266], [3.921, 1.96, -4.852], [3.921, 5.881, -4.852], [3.921, 9.802, -4.852], [0.0, 1.96, -4.852], [0.0, 5.881, -4.852], [0.0, 9.802, -4.852], [5.881, 9.802, -3.465], [5.881, 1.96, -3.465], [5.881, 5.881, -3.465], [1.96, 9.802, -3.465], [1.96, 1.96, -3.465], [1.96, 5.881, -3.465], [5.881, 0.0, -2.079], [5.881, 3.921, -2.079], [5.881, 7.841, -2.079], [1.96, 0.0, -2.079], [1.96, 3.921, -2.079], [1.96, 7.841, -2.079], [0.0, 7.841, -0.693], [0.0, 0.0, -0.693], [0.0, 3.921, -0.693], [3.921, 7.841, -0.693], [3.921, 0.0, -0.693], [3.921, 3.921, -0.693], [0.0, 9.802, 0.693], [0.0, 1.96, 0.693], [0.0, 5.881, 0.693], [3.921, 9.802, 0.693], [3.921, 1.96, 0.693], [3.921, 5.881, 0.693], [1.96, 5.881, 2.079], [1.96, 9.802, 2.079], [1.96, 1.96, 2.079], [5.881, 5.881, 2.079], [5.881, 9.802, 2.079], [5.881, 1.96, 2.079], [1.96, 7.841, 3.465], [1.96, 0.0, 3.465], [1.96, 3.921, 3.465], [5.881, 7.841, 3.465], [5.881, 0.0, 3.465], [5.881, 3.921, 3.465], [3.921, 3.921, 4.852], [3.921, 7.841, 4.852], [3.921, 0.0, 4.852], [7.841, 3.921, 4.852], [7.841, 7.841, 4.852], [7.841, 0.0, 4.852], [3.921, 5.877, 6.246], [3.958, 9.802, 6.243], [3.916, 1.96, 6.251], [7.839, 5.879, 6.236], [7.818, 9.806, 6.243], [7.834, 1.954, 6.248], [1.967, 9.815, 7.567], [1.951, 5.928, 7.625], [1.95, 1.903, 7.638], [5.887, 5.807, 7.639], [5.874, 2.004, 7.655], [5.889, 9.803, 7.705], [1.911, 3.918, 8.912], [5.922, 7.74, 9.013], [1.972, 7.935, 9.006], [5.882, 0.082, 9.062], [1.973, 11.67, 9.048], [5.876, 3.908, 9.161], [3.954, 7.856, 10.386], [3.77, 3.908, 10.398], [0.029, 7.853, 10.444], [0.011, 11.753, 10.458], [0.092, 3.918, 10.487], [3.926, 11.748, 10.494], [3.271, 5.909, 11.662], [3.25, 1.958, 11.74], [4.605, 9.764, 11.74], [7.229, 9.791, 11.781], [0.658, 5.906, 11.783], [0.634, 1.938, 11.809], [3.558, 8.901, 13.792], [4.364, 2.621, 13.842], [4.253, 5.686, 13.919], [6.874, 6.895, 14.1], [0.934, 10.062, 14.218], [6.961, 1.337, 14.218], [1.58, 4.21, 14.285], [5.452, 10.233, 15.619], [2.603, 0.987, 15.613], [2.634, 7.242, 15.882], [5.595, 4.12, 15.949], [0.11, 11.502, 17.01], [0.238, 5.648, 16.61], [0.36, 2.655, 16.6], [-0.149, 8.549, 16.554], [5.258, 1.162, 17.826], [5.29, 7.157, 17.849], [2.841, 4.097, 17.838], [2.839, 10.079, 17.855], [6.773, 4.149, 19.15], [6.694, 9.975, 19.23], [1.483, 1.272, 19.217], [1.441, 7.114, 19.142], [4.223, 2.687, 20.289], [4.016, 8.584, 20.29], [4.098, 5.628, 20.261], [4.099, 11.515, 20.239], [1.542, 4.162, 21.341], [1.46, 10.101, 21.446], [6.683, 7.084, 21.352], [6.751, 1.156, 21.457], [2.865, 7.147, 22.708], [2.944, 1.215, 22.714], [5.366, 4.112, 22.716], [5.283, 10.04, 22.72], [0.196, 5.635, 23.738], [0.215, 11.518, 24.069], [0.176, 8.578, 23.787], [0.228, 2.698, 23.793]]}, "structure_relaxed_in_r2scan": {"lattice_angstrom": [[7.841, 0.0, 0.0], [0.0, 11.762, 0.0], [0.198, -0.244, 38.972]], "species": ["Pb", "Pb", "Pb", "Pb", "Pb", "Pb", "Pb", "Pb", "Au", "Au", "Au", "Ge", "Au", "Ge", "Ge", "Ge", "Ge", "Si", "Si", "Si", "Si", "Si", "Si", "Ge", "Ge", "Ge", "Ge", "Ge", "Ge", "Si", "Si", "Si", "Si", "Si", "Si", "Ge", "Ge", "Ge", "Ge", "Ge", "Ge", "Si", "Si", "Si", "Si", "Si", "Si", "Ge", "Ge", "Ge", "Ge", "Ge", "Ge", "Si", "Si", "Si", "Si", "Si", "Si", "Ge", "Ge", "Ge", "Ge", "Ge", "Ge", "Si", "Si", "Si", "Si", "Si", "Si", "Ge", "Ge", "Ge", "Ge", "Ge", "Ge", "Si", "Si", "Si", "Si", "Si", "Si", "Ge", "Ge", "Ge", "Ge", "Ge", "Ge", "Si", "Si", "Si", "Si", "Si", "Si", "Ge", "Ge", "Ge", "Ge", "Ge", "Ge", "Si", "Si", "Si", "Si", "Si", "Si", "Ge", "Ge", "Ge", "Ge", "Ge", "Ge", "Au", "Au", "Au", "Pb", "Pb", "Pb", "Pb", "Pb", "Pb", "Pb", "Pb", "Au", "Au", "Au", "Au", "Pb", "Pb", "Pb", "Pb", "Pb", "Pb", "Pb", "Pb", "Au", "Au", "Au", "Au", "Pb", "Pb", "Pb", "Pb", "Pb", "Pb", "Pb", "Pb", "Au", "Au", "Au", "Au"], "cartesian_positions_angstrom": [[5.485, 7.228, -14.115], [2.356, 4.544, -14.129], [2.52, 10.208, -14.061], [5.33, 1.533, -14.086], [6.492, 10.157, -12.832], [1.366, 1.62, -12.835], [6.784, 4.302, -12.691], [1.049, 7.449, -12.699], [3.941, 0.003, -11.972], [3.972, 3.774, -11.86], [3.854, 7.994, -11.858], [3.922, 5.884, -10.537], [0.0, 5.888, -10.52], [3.933, 9.919, -10.315], [3.91, 1.847, -10.314], [7.838, 10.483, -10.345], [0.004, 1.292, -10.349], [5.896, 5.873, -9.122], [1.947, 5.889, -9.122], [1.923, 9.867, -9.022], [5.92, 1.901, -9.02], [5.933, 9.876, -8.985], [1.908, 1.888, -8.985], [1.957, 7.838, -7.692], [5.885, 3.927, -7.69], [5.908, 7.834, -7.692], [1.935, 3.93, -7.691], [5.857, 0.012, -7.547], [1.984, 11.754, -7.546], [3.921, 0.0, -6.181], [3.911, 3.919, -6.281], [3.93, 7.843, -6.283], [-0.0, 0.0, -6.209], [-0.007, 3.927, -6.262], [0.008, 7.835, -6.263], [3.921, 1.96, -4.852], [3.921, 5.881, -4.852], [3.921, 9.802, -4.852], [0.0, 1.96, -4.852], [0.0, 5.881, -4.852], [0.0, 9.802, -4.852], [5.881, 9.802, -3.465], [5.881, 1.96, -3.465], [5.881, 5.881, -3.465], [1.96, 9.802, -3.465], [1.96, 1.96, -3.465], [1.96, 5.881, -3.465], [5.881, 0.0, -2.079], [5.881, 3.921, -2.079], [5.881, 7.841, -2.079], [1.96, 0.0, -2.079], [1.96, 3.921, -2.079], [1.96, 7.841, -2.079], [0.0, 7.841, -0.693], [0.0, 0.0, -0.693], [0.0, 3.921, -0.693], [3.921, 7.841, -0.693], [3.921, 0.0, -0.693], [3.921, 3.921, -0.693], [0.0, 9.802, 0.693], [0.0, 1.96, 0.693], [0.0, 5.881, 0.693], [3.921, 9.802, 0.693], [3.921, 1.96, 0.693], [3.921, 5.881, 0.693], [1.96, 5.881, 2.079], [1.96, 9.802, 2.079], [1.96, 1.96, 2.079], [5.881, 5.881, 2.079], [5.881, 9.802, 2.079], [5.881, 1.96, 2.079], [1.96, 7.841, 3.465], [1.96, 0.0, 3.465], [1.96, 3.921, 3.465], [5.881, 7.841, 3.465], [5.881, 0.0, 3.465], [5.881, 3.921, 3.465], [3.921, 3.921, 4.852], [3.921, 7.841, 4.852], [3.921, 0.0, 4.852], [7.841, 3.921, 4.852], [7.841, 7.841, 4.852], [7.841, 0.0, 4.852], [3.922, 5.879, 6.247], [3.961, 9.803, 6.244], [3.919, 1.96, 6.25], [7.842, 5.879, 6.239], [7.814, 9.805, 6.245], [7.837, 1.956, 6.249], [1.97, 9.813, 7.564], [1.957, 5.932, 7.631], [1.957, 1.904, 7.64], [5.888, 5.816, 7.64], [5.878, 2.002, 7.654], [5.888, 9.805, 7.711], [1.922, 3.92, 8.912], [5.913, 7.747, 9.02], [1.969, 7.937, 9.016], [5.885, 0.082, 9.064], [1.973, 11.671, 9.049], [5.879, 3.912, 9.151], [3.949, 7.862, 10.403], [3.787, 3.909, 10.404], [0.019, 7.86, 10.443], [0.013, 11.764, 10.46], [0.097, 3.925, 10.465], [3.929, 11.75, 10.485], [3.24, 5.91, 11.652], [3.23, 1.954, 11.722], [4.632, 9.779, 11.719], [7.211, 9.805, 11.765], [0.656, 5.909, 11.765], [0.654, 1.951, 11.79], [3.509, 9.058, 13.79], [4.393, 2.554, 13.826], [4.256, 5.609, 13.897], [6.842, 6.939, 14.038], [0.852, 10.073, 14.256], [7.003, 1.312, 14.214], [1.5, 4.202, 14.19], [5.425, 10.223, 15.676], [2.61, 0.98, 15.632], [2.588, 7.258, 15.811], [5.629, 4.094, 15.935], [0.068, 11.535, 16.979], [0.226, 5.656, 16.512], [0.397, 2.688, 16.61], [-0.148, 8.534, 16.608], [5.243, 1.22, 17.86], [5.27, 7.14, 17.834], [2.85, 4.141, 17.823], [2.877, 10.052, 17.904], [6.829, 4.19, 19.08], [6.7, 9.968, 19.16], [1.49, 1.268, 19.126], [1.431, 7.092, 19.044], [4.197, 2.711, 20.291], [4.013, 8.545, 20.307], [4.113, 5.627, 20.28], [4.144, 11.498, 20.276], [1.517, 4.151, 21.388], [1.429, 10.122, 21.488], [6.742, 7.119, 21.385], [6.809, 1.153, 21.471], [2.909, 7.121, 22.751], [2.945, 1.242, 22.668], [5.335, 4.143, 22.738], [5.283, 10.01, 22.685], [0.189, 5.633, 23.728], [0.211, 11.521, 24.012], [0.214, 8.576, 23.708], [0.176, 2.697, 23.718]]}}, {"contact_face": "(001)", "contact_strains_percent": [6.1, 6.0], "area_angstrom2": 61.5, "formula": "Au11Ge35Pb18Si32", "electron_barrier_eV": 0.82, "hole_barrier_eV": 0.21, "interface_energy_J_per_m2": 0.6, "rough_electron_barriers_at_the_semiconductors_upper_and_lower_faces_from_the_field_in_its_middle_eV": [0.76, 0.89], "k_mesh": [4, 4, 1], "largest_force_eV_per_angstrom": 0.074, "relaxation_settled": true, "thickest_mixed_layer_angstrom": 0.0, "contact_atoms": 29, "contact_atoms_over_3.6_angstrom_from_the_semiconductors": 16, "structure_from_the_learned_potential": {"lattice_angstrom": [[7.841, 0.0, 0.0], [0.0, 7.841, 0.0], [3.051, -2.754, 36.195]], "species": ["Pb", "Au", "Pb", "Au", "Pb", "Pb", "Ge", "Au", "Ge", "Ge", "Si", "Si", "Si", "Si", "Ge", "Ge", "Ge", "Ge", "Si", "Si", "Si", "Si", "Ge", "Ge", "Ge", "Ge", "Si", "Si", "Si", "Si", "Ge", "Ge", "Ge", "Ge", "Si", "Si", "Si", "Si", "Ge", "Ge", "Ge", "Ge", "Si", "Si", "Si", "Si", "Ge", "Ge", "Ge", "Ge", "Si", "Si", "Si", "Si", "Ge", "Ge", "Ge", "Ge", "Si", "Si", "Si", "Si", "Ge", "Ge", "Ge", "Ge", "Si", "Si", "Si", "Si", "Ge", "Ge", "Ge", "Ge", "Pb", "Pb", "Au", "Au", "Au", "Au", "Pb", "Pb", "Pb", "Pb", "Au", "Au", "Pb", "Pb", "Pb", "Pb", "Au", "Au", "Pb", "Pb", "Pb", "Pb"], "cartesian_positions_angstrom": [[4.78, 4.491, -13.262], [3.646, 1.596, -12.764], [0.649, 1.202, -12.686], [7.651, 4.135, -12.664], [1.938, 6.141, -12.344], [5.613, 7.41, -11.939], [3.884, 2.589, -10.464], [3.919, 5.27, -10.466], [7.83, 2.596, -10.281], [7.818, 5.169, -10.208], [5.814, 2.047, -9.082], [1.99, 2.08, -9.034], [5.794, 5.792, -9.066], [2.028, 5.773, -9.058], [1.952, 7.84, -7.756], [5.882, 7.84, -7.743], [5.863, 3.912, -7.559], [1.986, 3.93, -7.524], [3.933, 3.923, -6.182], [3.916, -0.002, -6.308], [-0.005, 3.923, -6.212], [-0.002, 0.002, -6.3], [3.921, 5.881, -4.852], [3.921, 1.96, -4.852], [0.0, 5.881, -4.852], [0.0, 1.96, -4.852], [5.881, 1.96, -3.465], [5.881, 5.881, -3.465], [1.96, 1.96, -3.465], [1.96, 5.881, -3.465], [5.881, 3.921, -2.079], [5.881, 0.0, -2.079], [1.96, 3.921, -2.079], [1.96, 0.0, -2.079], [0.0, 0.0, -0.693], [0.0, 3.921, -0.693], [3.921, 0.0, -0.693], [3.921, 3.921, -0.693], [0.0, 1.96, 0.693], [0.0, 5.881, 0.693], [3.921, 1.96, 0.693], [3.921, 5.881, 0.693], [1.96, 5.881, 2.079], [1.96, 1.96, 2.079], [5.881, 5.881, 2.079], [5.881, 1.96, 2.079], [1.96, 0.0, 3.465], [1.96, 3.921, 3.465], [5.881, 0.0, 3.465], [5.881, 3.921, 3.465], [3.921, 3.921, 4.852], [3.921, 0.0, 4.852], [7.841, 3.921, 4.852], [7.841, 0.0, 4.852], [3.895, 5.878, 6.247], [3.884, 1.961, 6.246], [7.878, 5.881, 6.243], [7.866, 1.958, 6.246], [5.89, 5.88, 7.563], [5.874, 1.96, 7.565], [1.962, 5.873, 7.718], [1.953, 1.954, 7.719], [5.886, 3.92, 8.916], [5.879, 7.839, 8.914], [1.951, 3.912, 9.159], [1.966, 7.832, 9.155], [4.029, 3.914, 10.432], [7.732, 7.836, 10.437], [7.728, 3.907, 10.476], [4.032, 7.821, 10.465], [4.64, 1.97, 11.724], [7.11, 5.897, 11.74], [7.196, 1.924, 11.802], [4.551, 5.844, 11.799], [1.653, 4.019, 13.215], [2.216, 0.096, 13.181], [4.02, 2.253, 14.12], [7.701, 6.206, 14.148], [7.834, 1.794, 14.267], [3.882, 5.726, 14.25], [6.15, 4.055, 15.428], [5.558, 0.129, 15.452], [2.641, 3.197, 16.355], [1.28, 7.199, 16.359], [-0.124, 2.017, 17.066], [3.981, 5.852, 17.042], [5.232, 3.29, 18.592], [0.822, 4.726, 18.583], [2.876, 0.832, 18.762], [6.404, 7.341, 18.605], [3.807, 5.899, 19.839], [0.201, 1.948, 19.861], [1.37, 7.062, 21.342], [5.028, 0.666, 21.471], [6.511, 4.843, 21.177], [2.475, 3.469, 21.258]]}, "structure_relaxed_in_r2scan": {"lattice_angstrom": [[7.841, 0.0, 0.0], [0.0, 7.841, 0.0], [3.063, -2.949, 36.152]], "species": ["Pb", "Au", "Pb", "Au", "Pb", "Pb", "Ge", "Au", "Ge", "Ge", "Si", "Si", "Si", "Si", "Ge", "Ge", "Ge", "Ge", "Si", "Si", "Si", "Si", "Ge", "Ge", "Ge", "Ge", "Si", "Si", "Si", "Si", "Ge", "Ge", "Ge", "Ge", "Si", "Si", "Si", "Si", "Ge", "Ge", "Ge", "Ge", "Si", "Si", "Si", "Si", "Ge", "Ge", "Ge", "Ge", "Si", "Si", "Si", "Si", "Ge", "Ge", "Ge", "Ge", "Si", "Si", "Si", "Si", "Ge", "Ge", "Ge", "Ge", "Si", "Si", "Si", "Si", "Ge", "Ge", "Ge", "Ge", "Pb", "Pb", "Au", "Au", "Au", "Au", "Pb", "Pb", "Pb", "Pb", "Au", "Au", "Pb", "Pb", "Pb", "Pb", "Au", "Au", "Pb", "Pb", "Pb", "Pb"], "cartesian_positions_angstrom": [[4.734, 4.583, -13.277], [3.722, 1.59, -12.755], [0.746, 1.39, -12.801], [7.658, 4.282, -12.592], [1.906, 6.333, -12.169], [5.682, 7.428, -11.798], [3.881, 2.625, -10.47], [3.941, 5.32, -10.485], [7.807, 2.571, -10.289], [7.805, 5.137, -10.135], [5.788, 2.005, -9.09], [1.992, 2.044, -9.063], [5.798, 5.775, -9.021], [2.041, 5.781, -9.065], [1.95, 7.836, -7.752], [5.891, 7.828, -7.726], [5.844, 3.875, -7.557], [1.978, 3.902, -7.552], [3.914, 3.917, -6.18], [3.915, -0.003, -6.305], [-0.009, 3.918, -6.221], [0.007, -0.001, -6.293], [3.921, 5.881, -4.852], [3.921, 1.96, -4.852], [0.0, 5.881, -4.852], [0.0, 1.96, -4.852], [5.881, 1.96, -3.465], [5.881, 5.881, -3.465], [1.96, 1.96, -3.465], [1.96, 5.881, -3.465], [5.881, 3.921, -2.079], [5.881, 0.0, -2.079], [1.96, 3.921, -2.079], [1.96, 0.0, -2.079], [0.0, 0.0, -0.693], [0.0, 3.921, -0.693], [3.921, 0.0, -0.693], [3.921, 3.921, -0.693], [0.0, 1.96, 0.693], [0.0, 5.881, 0.693], [3.921, 1.96, 0.693], [3.921, 5.881, 0.693], [1.96, 5.881, 2.079], [1.96, 1.96, 2.079], [5.881, 5.881, 2.079], [5.881, 1.96, 2.079], [1.96, 0.0, 3.465], [1.96, 3.921, 3.465], [5.881, 0.0, 3.465], [5.881, 3.921, 3.465], [3.921, 3.921, 4.852], [3.921, 0.0, 4.852], [7.841, 3.921, 4.852], [7.841, 0.0, 4.852], [3.9, 5.879, 6.249], [3.889, 1.961, 6.247], [7.878, 5.88, 6.243], [7.867, 1.961, 6.245], [5.895, 5.877, 7.568], [5.879, 1.962, 7.568], [1.966, 5.879, 7.707], [1.955, 1.961, 7.707], [5.884, 3.919, 8.931], [5.899, 7.84, 8.918], [1.95, 3.92, 9.14], [1.971, 7.841, 9.134], [4.012, 3.923, 10.435], [7.758, 7.848, 10.442], [7.74, 3.914, 10.466], [4.038, 7.834, 10.43], [4.638, 1.966, 11.727], [7.13, 5.899, 11.747], [7.196, 1.942, 11.805], [4.577, 5.872, 11.766], [1.757, 4.037, 13.202], [2.176, 0.113, 13.173], [4.034, 2.177, 14.154], [7.726, 6.151, 14.189], [7.86, 1.869, 14.268], [3.933, 5.8, 14.206], [6.096, 4.009, 15.344], [5.651, 0.098, 15.422], [2.411, 3.083, 16.283], [1.507, 7.201, 16.314], [-0.275, 1.92, 17.102], [4.079, 5.723, 16.983], [5.151, 3.292, 18.574], [1.004, 4.866, 18.698], [2.567, 1.014, 18.952], [6.501, 7.321, 18.715], [3.79, 6.097, 19.709], [0.013, 2.22, 19.894], [1.332, 6.94, 21.439], [4.996, 0.784, 21.414], [6.504, 4.695, 21.147], [2.461, 3.469, 21.395]]}}], "notes_on_the_results": {"notes": ["the search could add or remove atoms at the chemical potentials given, as if from a reservoir, and the interface energy includes what that gained; had the two crystals been their only source, with pure elements left over, the same cells would give 0.66 J/m², or less if those elements reacted in turn"]}, "run_times": ["structure search with the learned potential PET-MAD, 3 runs (96 to 152 atoms): 339 to 634 s each on 16 vCPUs (AMD EPYC).", "r²SCAN relaxation in our DFT code, 3 runs (96 to 152 atoms): 108 to 259 s each on 16 vCPUs (AMD EPYC, Intel Xeon).", "r²SCAN single point in our DFT code (107 atoms): 546 s on 16 vCPUs (Intel Xeon).", "r²SCAN single point in our DFT code, 2 runs (96 to 152 atoms): 186 to 197 s each on 16 vCPUs (Intel Xeon)."]}